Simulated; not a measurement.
{"material": "BiAl₀.₂₅Sc₀.₇₅O₃/AgNbO₃ on SrTiO₃(001)", "family": "junctions of perovskite oxides", "design": {"substrate": "SrTiO3", "face": "001", "first": "BiAl0.25Sc0.75O3", "second": "AgNbO3"}, "junction": "BiAl₀.₂₅Sc₀.₇₅O₃/AgNbO₃ on SrTiO₃(001)", "structure": "perovskite", "substrate": "SrTiO₃", "face": "(001)", "method": {"program": "dft", "version": "0.2.0 for most permittivities and relaxations of superlattices", "settings": "PAW at 520 eV. Each layer is relaxed in r²SCAN as a strained bulk crystal. Its band edges are those of a dielectric-dependent hybrid, which is PBE0 with its share of exact exchange set once to the inverse of the layer's electronic permittivity in r²SCAN. r²SCAN adds the shifts from a finer k-mesh and from spin–orbit coupling. The potentials at the atoms of an r²SCAN superlattice line up the two layers, whose middles are held while the interfaces relax, and the barriers are the mean of its two interfaces'."}, "check_against_measurements": {"summary": "The barrier for holes was compared with five measured junctions (Schafranek et al., 2011; Treske et al., 2015; Baniecki et al., 2017; Kim et al., 2019; Hoffmann et al., 2026), which are too few for a verdict. Two of the five are photoemission values that their authors think 0.3 and 0.4 eV too small, and two more junctions were left out since laboratories disagree. Its mean error was 0.58 eV in a value, more than the measured values' mean size of 0.34 eV, and 0.43 eV in a change between two junctions, which beats predicting no change (0.73 eV) only through one of the five. Two barriers calculated as 1.1 eV were measured as 0.16 and 0.30 eV, and one calculated as −0.54 eV as 0.15 eV. HSE06, which hadn't been chosen beforehand, did better on the same five, with 0.37 eV in a value and 0.16 eV in a change. The barrier for electrons did worse than predicting no change, with a mean error of 1.2 eV on six junctions, whose values were derived from valence offsets and gaps, or from tunnelling fits that their authors call underestimates (Kim et al., 2017 and 2019; Cho et al., 2021). Alloys and the gaps are unchecked.", "properties": {"barrier for holes": {"bar": "missed, with too few cases, an error in a change of 0.43 eV, against a bar of 0.35 and 0.73 for predicting no change, and an error in a value of 0.58 eV, against a bar of 0.17", "least_change_taken_as_resolved": "0.75 eV"}}, "failed": {"barrier for electrons": "an error in a change of 0.83 eV, against a bar of 0.13 and 0.27 for predicting no change"}}, "warnings": "An alloy is one small ordered cell, the interfaces are undoped, and the atoms don't vibrate. Whether a layer could be grown, or would relax its strain, separate or take another structure, is untested. Each bulk layer keeps a centre of inversion, so a ferroelectric is calculated unpolarised. The superlattice's free planes can polarise. In five junctions with a titanate, barring their moves in the plane changed the r²SCAN line-up by up to 0.05 eV. Relaxed in the DFT code's r²SCAN, eleven alloys' lattice constants lay from 0.1% below to 0.8% above the interpolated ones, so an alloy's strains can be out by that much. Two B cations in equal amounts are in rock-salt order, whose gap may be far from a random alloy's. The layers share an AO plane at one interface and a BO₂ plane at the other, and the barriers are the mean of the two. Those planes leave no charge even where the cations' valences differ, so any electron gas is left out.", "definitions": "The barrier for electrons is the second layer's conduction edge less the first's, and that for holes is the first's valence edge less the second's. Of the four methods, the last is the result, and the only one that the check against measurements speaks of. The substrate only sets the lattice in the plane. Strain is positive under tension, against a lattice that in an alloy is interpolated linearly between calculated ones.", "barriers_from_the_first_layer_into_the_second_eV": {"r²SCAN": {"electrons": -1.808, "holes": 0.054}, "HSE06": {"electrons": -1.777, "holes": 0.384}, "dielectric-dependent hybrid": {"electrons": -1.805, "holes": 0.096}, "that hybrid with spin–orbit coupling": {"electrons": -1.235, "holes": 0.002}}, "calculated_alignment": "between straddling and staggered, as one barrier is under 0.1 eV", "layers": [{"material": "BiAl₀.₂₅Sc₀.₇₅O₃", "is_an_ordered_model_of_an_alloy": true, "strains_along_the_cell_vectors_in_the_plane_percent": [-1.53, -1.53], "principal_strains_in_the_plane_percent": [-1.53, -1.53], "strain_along_the_growth_percent": 1.58, "mean_bonds_A": {"Al–O": 1.95, "Sc–O": 2.095}, "mean_B_O_B_angles_degrees": {"in the plane": 146.3, "across the plane": 148.6}, "electronic_permittivity_r2scan": 6.11, "share_of_exact_exchange": 0.164, "orbitals_of_the_edges_r2scan": {"valence": {"O 2s": 0.006, "O 2p": 0.805, "Sc 4s": 0.005, "Sc 3d": 0.016, "Bi 6s": 0.157, "Bi 6p": 0.009}, "conduction": {"O 2s": 0.132, "O 2p": 0.142, "Sc 4s": 0.008, "Sc 3d": 0.157, "Bi 6p": 0.556}}, "gap_eV": {"r²SCAN": 3.216, "HSE06": 3.863, "dielectric-dependent hybrid": 3.949, "that hybrid with spin–orbit coupling": 3.411}, "structure_before_relaxing_A": {"symbols": ["O", "O", "O", "O", "O", "O", "O", "O", "O", "O", "O", "O", "Al", "Sc", "Sc", "Sc", "Bi", "Bi", "Bi", "Bi"], "cell": [[5.524, 0.0, 0.0], [0.0, 5.524, 0.0], [0.0, 0.0, 8.007883]], "positions": [[1.2429, 1.5191, -0.20019], [4.0049, 1.2429, 0.20019], [1.5191, 4.2811, -0.20019], [4.2811, 4.0049, 0.20019], [0.276209, 0.0, 2.001971], [2.485791, 2.762, 2.001971], [1.2429, 1.5191, 4.204132], [4.0049, 1.2429, 3.803751], [1.5191, 4.2811, 4.204132], [4.2811, 4.0049, 3.803751], [-0.276209, 0.0, 6.005912], [3.038209, 2.762, 6.005912], [0.0, 0.0, 0.0], [2.762, 2.762, 0.0], [0.0, 0.0, 4.003941], [2.762, 2.762, 4.003941], [2.762, 0.0, 2.001971], [0.0, 2.762, 2.001971], [2.762, 0.0, 6.005912], [0.0, 2.762, 6.005912]]}, "structure_after_relaxing_A": {"symbols": ["O", "O", "O", "O", "O", "O", "O", "O", "O", "O", "O", "O", "Al", "Sc", "Sc", "Sc", "Bi", "Bi", "Bi", "Bi"], "cell": [[5.524, 0.0, 0.0], [0.0, 5.524, 0.0], [0.006441, -0.007114, 8.059178]], "positions": [[1.032216, 1.573348, 7.69623], [3.955299, 1.072652, 0.400566], [1.575143, 4.444234, 7.658613], [4.498226, 3.943538, 0.362948], [0.545267, 0.133527, 1.908484], [2.204282, 2.882708, 1.997671], [1.03955, 1.705474, 4.466692], [3.791584, 1.031686, 3.603299], [1.738858, 4.485201, 4.455879], [4.490891, 3.811413, 3.592487], [4.985175, -0.140641, 6.150694], [3.32616, 2.634179, 6.061507], [0.0, 0.0, 0.0], [2.762, 2.762, 0.0], [0.003221, -0.003557, 4.029589], [2.765221, 2.758443, 4.029589], [2.821538, -0.188702, 1.977989], [-0.036983, 2.54461, 1.945373], [2.708904, 0.181589, 6.081189], [0.043425, 2.972277, 6.113805]]}}, {"material": "AgNbO₃", "is_an_ordered_model_of_an_alloy": false, "strains_along_the_cell_vectors_in_the_plane_percent": [-0.56, -0.56], "principal_strains_in_the_plane_percent": [-0.56, -0.56], "strain_along_the_growth_percent": 0.52, "mean_bonds_A": {"Nb–O": 1.991}, "mean_B_O_B_angles_degrees": {"in the plane": 158.2, "across the plane": 163.7}, "electronic_permittivity_r2scan": 7.23, "share_of_exact_exchange": 0.138, "orbitals_of_the_edges_r2scan": {"valence": {"O 2p": 0.424, "Ag 4d": 0.575}, "conduction": {"Nb 4d": 0.999}}, "gap_eV": {"r²SCAN": 1.462, "HSE06": 2.469, "dielectric-dependent hybrid": 2.24, "that hybrid with spin–orbit coupling": 2.178}, "structure_before_relaxing_A": {"symbols": ["O", "O", "O", "O", "O", "O", "O", "O", "O", "O", "O", "O", "Nb", "Nb", "Nb", "Nb", "Ag", "Ag", "Ag", "Ag"], "cell": [[5.524, 0.0, 0.0], [0.0, 5.524, 0.0], [0.0, 0.0, 7.882423]], "positions": [[1.2429, 1.5191, -0.197059], [4.0049, 1.2429, 0.197059], [1.5191, 4.2811, -0.197059], [4.2811, 4.0049, 0.197059], [0.276202, 0.0, 1.970606], [2.485798, 2.762, 1.970606], [1.2429, 1.5191, 4.138271], [4.0049, 1.2429, 3.744152], [1.5191, 4.2811, 4.138271], [4.2811, 4.0049, 3.744152], [-0.276202, 0.0, 5.911817], [3.038202, 2.762, 5.911817], [0.0, 0.0, 0.0], [2.762, 2.762, 0.0], [0.0, 0.0, 3.941211], [2.762, 2.762, 3.941211], [2.762, 0.0, 1.970606], [0.0, 2.762, 1.970606], [2.762, 0.0, 5.911817], [0.0, 2.762, 5.911817]]}, "structure_after_relaxing_A": {"symbols": ["O", "O", "O", "O", "O", "O", "O", "O", "O", "O", "O", "O", "Nb", "Nb", "Nb", "Nb", "Ag", "Ag", "Ag", "Ag"], "cell": [[5.524, 0.0, 0.0], [0.0, 5.524, 0.0], [0.0, 0.0, 7.897162]], "positions": [[1.153519, 1.605676, 7.697595], [3.915519, 1.156324, 0.199567], [1.608481, 4.367676, 7.697595], [4.370481, 3.918324, 0.199567], [0.277247, 0.056653, 1.974291], [2.484753, 2.818653, 1.974291], [1.153519, 1.605676, 4.148148], [3.915519, 1.156324, 3.749014], [1.608481, 4.367676, 4.148148], [4.370481, 3.918324, 3.749014], [5.246753, -0.056653, 5.922872], [3.039247, 2.705347, 5.922872], [0.0, 0.0, -0.0], [2.762, 2.762, -0.0], [0.0, 0.0, 3.948581], [2.762, 2.762, 3.948581], [2.760352, -0.04939, 1.974291], [0.001648, 2.71261, 1.974291], [2.763648, 0.04939, 5.922872], [-0.001648, 2.81139, 5.922872]]}}], "superlattice": {"thicknesses_A": {"AgNbO₃": 21.7, "BiAl₀.₂₅Sc₀.₇₅O₃": 26.2}, "atoms_held": [1, 3, 6, 8, 11, 14, 17, 20, 23, 26, 29, 31, 34, 36, 39, 42, 45, 48, 51, 53, 56, 59, 63, 66, 70, 73, 76, 79, 82, 85, 89, 92, 95, 98, 102, 105, 108, 111, 115, 118], "structure_before_relaxing_A": {"symbols": ["O", "O", "O", "O", "O", "O", "O", "O", "O", "O", "O", "O", "O", "O", "O", "O", "O", "O", "O", "O", "O", "O", "O", "O", "O", "O", "O", "O", "O", "O", "O", "O", "O", "Nb", "Nb", "Nb", "Nb", "Nb", "Nb", "Nb", "Nb", "Nb", "Nb", "Nb", "Ag", "Ag", "Ag", "Ag", "Ag", "Ag", "Ag", "Ag", "Ag", "Ag", "Ag", "O", "O", "O", "O", "O", "O", "O", "O", "O", "O", "O", "O", "O", "O", "O", "O", "O", "O", "O", "O", "O", "O", "O", "O", "O", "O", "O", "O", "O", "O", "O", "O", "O", "O", "O", "O", "O", "O", "O", "Al", "Al", "Al", "Sc", "Sc", "Sc", "Sc", "Sc", "Sc", "Sc", "Sc", "Sc", "Sc", "Bi", "Bi", "Bi", "Bi", "Bi", "Bi", "Bi", "Bi", "Bi", "Bi", "Bi", "Bi", "Bi"], "cell": [[5.524, 0.0, 0.0], [0.0, 5.524, 0.0], [0.020933, -0.02312, 47.909524]], "positions": [[1.174452, 1.582555, 47.709957], [1.153519, 1.605676, 7.697595], [1.153519, 1.605676, 15.594757], [3.915519, 1.156324, 8.096729], [3.915519, 1.156324, 15.993891], [1.629414, 4.344556, 47.709957], [1.608481, 4.367676, 7.697595], [1.608481, 4.367676, 15.594757], [4.370481, 3.918324, 8.096729], [4.370481, 3.918324, 15.993891], [0.277247, 0.056653, 1.974291], [0.277247, 0.056653, 9.871453], [0.277247, 0.056653, 17.768615], [2.484753, 2.818653, 1.974291], [2.484753, 2.818653, 9.871453], [2.484753, 2.818653, 17.768615], [1.153519, 1.605676, 4.148148], [1.153519, 1.605676, 12.04531], [1.153519, 1.605676, 19.942472], [3.915519, 1.156324, 3.749014], [3.915519, 1.156324, 11.646176], [3.915519, 1.156324, 19.543338], [1.608481, 4.367676, 4.148148], [1.608481, 4.367676, 12.04531], [1.608481, 4.367676, 19.942472], [4.370481, 3.918324, 3.749014], [4.370481, 3.918324, 11.646176], [4.370481, 3.918324, 19.543338], [5.246753, 5.467347, 5.922872], [5.246753, 5.467347, 13.820034], [3.039247, 2.705347, 5.922872], [3.039247, 2.705347, 13.820034], [3.039247, 2.705347, 21.717196], [0.0, 0.0, -0.0], [5.524, 0.0, 7.897162], [5.524, 0.0, 15.794324], [2.762, 2.762, 7.897162], [2.762, 2.762, 15.794324], [5.524, 0.0, 3.948581], [5.524, 0.0, 11.845743], [5.524, 0.0, 19.742905], [2.762, 2.762, 3.948581], [2.762, 2.762, 11.845743], [2.762, 2.762, 19.742905], [2.760352, 5.47461, 1.974291], [2.760352, 5.47461, 9.871453], [2.760352, 5.47461, 17.768615], [0.001648, 2.71261, 1.974291], [5.525648, 2.71261, 9.871453], [5.525648, 2.71261, 17.768615], [2.763648, 0.04939, 5.922872], [2.763648, 0.04939, 13.820034], [5.522352, 2.81139, 5.922872], [5.522352, 2.81139, 13.820034], [5.522352, 2.81139, 21.717196], [1.027385, 1.578683, 23.369042], [1.033826, 1.571569, 31.42822], [1.040267, 1.564455, 39.487398], [3.956909, 1.070873, 24.132556], [3.96335, 1.063759, 32.191734], [3.969791, 1.056645, 40.250912], [3.955299, 1.072652, 0.400566], [1.570312, 4.449569, 23.331425], [1.576753, 4.442455, 31.390603], [1.583194, 4.435341, 39.449781], [4.499836, 3.941759, 24.094938], [4.506277, 3.934645, 32.154116], [4.512718, 3.927531, 40.213294], [4.498226, 3.943538, 0.362948], [0.546877, 0.131748, 25.640474], [0.553318, 0.124634, 33.699652], [0.559759, 0.11752, 41.75883], [2.205892, 2.880929, 25.729661], [2.212333, 2.873815, 33.788839], [2.218774, 2.866701, 41.848017], [1.04116, 1.703695, 28.198682], [1.047601, 1.696581, 36.25786], [1.054042, 1.689467, 44.317038], [3.793194, 1.029907, 27.335289], [3.799635, 1.022793, 35.394467], [3.806076, 1.015679, 43.453645], [1.740468, 4.483422, 28.187869], [1.746909, 4.476308, 36.247047], [1.75335, 4.469194, 44.306225], [4.492501, 3.809634, 27.324477], [4.498942, 3.80252, 35.383655], [4.505383, 3.795406, 43.442833], [4.980344, 5.388694, 21.823506], [4.986785, 5.38158, 29.882684], [4.993226, 5.374466, 37.941862], [4.999667, 5.367352, 46.00104], [3.32777, 2.6324, 29.793497], [3.334211, 2.625286, 37.852675], [3.340652, 2.618172, 45.911853], [5.52561, -0.001779, 23.73199], [5.532051, -0.008893, 31.791168], [5.538492, -0.016007, 39.850346], [2.76361, 2.760221, 23.73199], [2.770051, 2.753107, 31.791168], [2.776492, 2.745993, 39.850346], [2.762, 2.762, -0.0], [5.528831, -0.005336, 27.761579], [5.535272, -0.01245, 35.820757], [5.541713, -0.019564, 43.879935], [2.766831, 2.756664, 27.761579], [2.773272, 2.74955, 35.820757], [2.779713, 2.742436, 43.879935], [2.823148, 5.333519, 25.709979], [2.829589, 5.326405, 33.769157], [2.83603, 5.319291, 41.828335], [5.488627, 2.542831, 25.677363], [5.495068, 2.535717, 33.736541], [5.501509, 2.528603, 41.795719], [2.704073, 0.186924, 21.754001], [2.710514, 0.17981, 29.813179], [2.716955, 0.172696, 37.872357], [2.723396, 0.165582, 45.931535], [0.045035, 2.970498, 29.845795], [0.051476, 2.963384, 37.904973], [0.057917, 2.95627, 45.964151]]}, "structure_after_relaxing_A": {"symbols": ["O", "O", "O", "O", "O", "O", "O", "O", "O", "O", "O", "O", "O", "O", "O", "O", "O", "O", "O", "O", "O", "O", "O", "O", "O", "O", "O", "O", "O", "O", "O", "O", "O", "Nb", "Nb", "Nb", "Nb", "Nb", "Nb", "Nb", "Nb", "Nb", "Nb", "Nb", "Ag", "Ag", "Ag", "Ag", "Ag", "Ag", "Ag", "Ag", "Ag", "Ag", "Ag", "O", "O", "O", "O", "O", "O", "O", "O", "O", "O", "O", "O", "O", "O", "O", "O", "O", "O", "O", "O", "O", "O", "O", "O", "O", "O", "O", "O", "O", "O", "O", "O", "O", "O", "O", "O", "O", "O", "O", "Al", "Al", "Al", "Sc", "Sc", "Sc", "Sc", "Sc", "Sc", "Sc", "Sc", "Sc", "Sc", "Bi", "Bi", "Bi", "Bi", "Bi", "Bi", "Bi", "Bi", "Bi", "Bi", "Bi", "Bi", "Bi"], "cell": [[5.524, 0.0, 0.0], [0.0, 5.524, 0.0], [0.020933, -0.02312, 47.909524]], "positions": [[1.11323, 1.49752, 47.422735], [1.153519, 1.605676, 7.697595], [1.143014, 1.589495, 15.569039], [3.915519, 1.156324, 8.096729], [3.875863, 1.1222, 15.987313], [1.591401, 4.363776, 47.404957], [1.608481, 4.367676, 7.697595], [1.595833, 4.343044, 15.609902], [4.370481, 3.918324, 8.096729], [4.370308, 3.887325, 16.025434], [0.370886, 0.113493, 1.983489], [0.277247, 0.056653, 9.871453], [0.267867, 0.076602, 17.781774], [2.400099, 2.862942, 2.0642], [2.484753, 2.818653, 9.871453], [2.437148, 2.722203, 17.763591], [1.155286, 1.640705, 4.211557], [1.153519, 1.605676, 12.04531], [1.187074, 1.501116, 20.08156], [3.926655, 1.187921, 3.726092], [3.915519, 1.156324, 11.646176], [3.871985, 1.076018, 19.572856], [1.62802, 4.430725, 4.214927], [1.608481, 4.367676, 12.04531], [1.586031, 4.311623, 19.965131], [4.415508, 3.955842, 3.726154], [4.370481, 3.918324, 11.646176], [4.364961, 3.875939, 19.468613], [5.209847, 5.47416, 5.931889], [5.246753, 5.467347, 13.820034], [3.057155, 2.704802, 5.939135], [3.039247, 2.705347, 13.820034], [3.123674, 2.6485, 21.644594], [-0.038969, 0.013062, 0.124882], [5.524, -0.0, 7.897162], [5.488853, 0.132275, 15.834947], [2.762, 2.762, 7.897162], [2.782759, 2.884881, 15.765786], [5.501402, 0.189993, 4.027197], [5.524, -0.0, 11.845743], [5.455802, 0.084829, 19.832183], [2.801428, 2.967894, 3.935861], [2.762, 2.762, 11.845743], [2.774421, 2.882758, 19.685834], [2.747848, 5.515064, 1.98275], [2.760352, 5.47461, 9.871453], [2.674115, 5.540767, 17.761299], [0.036695, 2.745073, 1.965954], [5.525648, 2.71261, 9.871453], [5.566779, 2.738749, 17.779053], [2.722972, 0.142718, 5.954758], [2.763648, 0.04939, 13.820034], [5.539142, 2.876491, 5.947461], [5.522352, 2.81139, 13.820034], [5.519027, 2.887176, 21.881451], [1.180639, 1.47611, 23.32246], [1.033826, 1.571569, 31.42822], [1.039916, 1.560129, 39.46982], [3.933743, 1.035979, 23.89506], [3.96335, 1.063759, 32.191734], [3.963127, 1.052444, 40.226466], [3.843385, 0.972919, 0.18118], [1.624026, 4.502084, 23.509839], [1.576753, 4.442455, 31.390603], [1.579109, 4.430322, 39.432868], [4.451657, 4.002331, 24.160606], [4.506277, 3.934645, 32.154116], [4.509332, 3.92183, 40.194187], [4.556611, 3.802094, 0.158599], [0.495338, 0.157059, 25.648143], [0.553318, 0.124634, 33.699652], [0.547432, 0.105187, 41.709993], [2.204142, 2.945408, 25.723461], [2.212333, 2.873815, 33.788839], [2.21812, 2.859618, 41.817345], [1.044209, 1.728876, 28.180965], [1.047601, 1.696581, 36.25786], [1.071138, 1.665364, 44.255972], [3.800722, 1.056065, 27.333514], [3.799635, 1.022793, 35.394467], [3.802237, 1.008373, 43.409706], [1.755514, 4.511766, 28.160545], [1.746909, 4.476308, 36.247047], [1.760176, 4.474783, 44.203729], [4.531707, 3.79889, 27.326456], [4.498942, 3.80252, 35.383655], [4.533885, 3.757192, 43.445248], [5.18917, 5.350699, 21.747618], [4.987352, 5.383156, 29.877484], [4.993226, 5.374466, 37.941862], [4.997227, 5.331851, 45.874493], [3.325721, 2.656217, 29.791448], [3.334211, 2.625286, 37.852675], [3.320237, 2.581337, 45.874061], [5.547373, -0.022008, 23.727083], [5.532051, -0.008893, 31.791168], [5.529537, -0.018092, 39.825723], [2.766773, 2.832038, 23.673742], [2.770051, 2.753107, 31.791168], [2.775631, 2.7414, 39.83327], [2.760195, 2.790781, 0.059567], [5.515102, 0.028469, 27.752668], [5.535272, -0.01245, 35.820757], [5.548731, -0.019365, 43.798811], [2.775672, 2.763816, 27.763953], [2.773272, 2.74955, 35.820757], [2.768782, 2.742956, 43.843767], [2.756602, 5.323426, 25.654176], [2.829589, 5.326405, 33.769157], [2.812095, 5.314408, 41.800861], [5.486751, 2.613373, 25.699369], [5.495068, 2.535717, 33.736541], [5.497789, 2.526229, 41.765343], [2.651678, 0.331509, 22.003534], [2.706897, 0.182859, 29.803766], [2.716955, 0.172696, 37.872357], [2.716199, 0.218209, 45.850704], [0.044456, 2.984467, 29.848194], [0.051476, 2.963384, 37.904973], [0.000541, 2.997597, 45.867594]]}}, "run_times": ["r²SCAN relaxation of a strained layer in the DFT code, 4 runs (20 atoms): 22 to 138 s each on 16 vCPUs (AMD EPYC, Intel Xeon).", "r²SCAN bands and permittivity of a strained layer in the DFT code, 2 runs (20 atoms): 57 to 383 s each on 16 vCPUs (AMD EPYC, Intel Xeon).", "r²SCAN, HSE06, dielectric-dependent hybrid and spin–orbit levels of a strained layer in the DFT code, 2 runs (20 atoms): 133 to 160 s each on 16 vCPUs (AMD EPYC, Intel Xeon).", "r²SCAN relaxation of the superlattice (120 atoms): 241 s on 16 vCPUs (AMD EPYC)."]}